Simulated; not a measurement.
{"formula": "La3NbSb5", "space_group": "P6_3/mcm", "property": "plasma frequency and Fermi velocity", "method": {"name": "r²SCAN+rVV10", "program": "The DFT code and BoltzTraP2 26.3.1", "known_error": "In our tests on 28 metals, its plasma frequencies missed the measured ones by 13% in the median and were mostly too high, most of all in the magnets Fe and FeSn, at 1.7 and 2.6 times the measured."}, "notes": ["BoltzTraP2 interpolated the bands from 600 irreducible k-points. The sums over the Fermi surface are at 300 K, without spin–orbit coupling. The plasma frequency is Drude's, unscreened. All electrons are taken to have one mean free path λ, which isn't calculated. Correlations that make electrons heavier are left out."], "values": {"plasma_frequency_eV": 2.75, "rms_fermi_velocity_1e5_m_per_s": 4.25, "resistivity_times_mean_free_path_1e-16_ohm_m2": 33.9, "lowest_plasma_frequency_eV": 2.0, "highest_plasma_frequency_eV": 3.84, "resistivity_times_mean_free_path_along_best_axis_1e-16_ohm_m2": 20.0, "resistivity_times_mean_free_path_along_worst_axis_1e-16_ohm_m2": 52.2}, "structure": {"cell": {"a": 9.585, "c": 6.253}, "sites": [["La", "6g", 0.3823, 0, 0.25], ["Nb", "2b", 0, 0, 0], ["Sb", "4d", "1/3", "2/3", 0], ["Sb", "6g", 0.7456, 0, 0.25]], "relaxed_in": "r²SCAN+rVV10", "starting_structure": "a calculated one from the Alexandria database"}, "ground_state": {"method": "r²SCAN+rVV10", "program": "dft", "energy_above_hull_meV_per_atom": 42, "magnetic_order": "none"}, "notes_on_the_results": {"notes": ["The plasma frequency is 2.00 eV in the ab plane and 3.84 along c, with a root mean square of 2.75. On their own k-mesh, these sums have 0.44 states per eV and atom at the Fermi level.", "The resistivity times λ is 52.2 × 10⁻¹⁶ Ω m² in the ab plane and 20.0 along c, with a harmonic mean of 33.9."]}, "run_times": {"this_property": ["r²SCAN+rVV10 single point with band energies, 9 runs (18 atoms, 112 k-points): from 20 s (bands at 25 k-points) to 2.0 min (bands at 600 k-points) on 16 vCPUs (Intel Xeon), summing to 8.9 min.", "BoltzTraP2, band interpolation and Boltzmann transport, 5 runs (18 atoms, 10 bands): from 4 s (25 irreducible k-points) to 7 s (600 irreducible k-points) on 4 vCPUs (Intel Xeon), summing to 26 s.", "Together these used 2.4 vCPU-hours."]}}